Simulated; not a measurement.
{"formula": "AcBiSnO6", "space_group": "P-31c", "property": "Mössbauer parameters", "of": {"nucleus": "119Sn"}, "method": {"name": "r²SCAN", "program": "dft", "known_error": "In our tests its isomer shifts missed 27 measured ones by 0.12 mm/s on average, and its splittings were typically a quarter off, and too large for tin(II)."}, "notes": ["The parameters are for atoms at rest. Velocities are for the γ ray of 23.87 keV. The splitting has the sign of eQVzz, for the excited level's tabulated quadrupole moment Q of −132 mb (Stone, IAEA, INDC(NDS)-0833, 2021).", "The isomer shift is against CaSnO₃ or SnO₂, from the density at the nucleus by a straight line that is fitted to the measured shifts of 27 sites. How well it ranks similar crystals hasn't been tested.", "Spin–orbit coupling is left out, which can move the gradients at and beside Bi and Sn. In our tests it moved some heavy elements' by next to nothing, and Bi's in Bi₂Se₃ by over half.", "The remaining notes are on the crystal's structure and ground state.", "The gap of an oxide of Zn, Cd, In or tetravalent Sn in r²SCAN is often half the real one."], "structure": {"cell": {"a": 5.493, "c": 10.813}, "sites": [["Bi", "2c", "1/3", "2/3", 0.25], ["Ac", "2b", 0, 0, 0], ["Sn", "2d", "2/3", "1/3", 0.25], ["O", "12i", 0.0044, 0.3721, 0.6429]], "relaxed_in": "r²SCAN", "starting_structure": "a calculated one from the Alexandria database"}, "values": {"sites": {"Sn": {"isomer_shift_mm_per_s": 0.16, "quadrupole_splitting_mm_per_s": -0.25, "Vzz_1e21_V_per_m2": 3.02, "asymmetry": 0, "Vzz_axis": "along c"}}}, "ground_state": {"method": "r²SCAN", "program": "dft", "energy_above_hull_meV_per_atom": 0, "magnetic_order": "none"}, "notes_on_the_results": {"notes": ["By Löwdin's projections, Sn's valence shell holds 0.82 s and 1.47 p electrons, of which the p orbital along the axis of Vzz holds 0.48 electrons, and the two across it 0.49 each on average. These counts move charge from anions to cations, so they compare only between sites with like neighbours, and to about 0.03 electron. In our tests an imbalance of under 0.2 electron followed the gradient poorly. In a few test crystals an s electron was worth about +3.6 mm/s of shift, and a p electron −0.4."]}, "run_times": {"this_property": ["r²SCAN single point with electric field gradients (18 atoms, 196 k-points): 40 s on 4 vCPUs (Intel Xeon).", "r²SCAN single point (18 atoms, 196 k-points): 36 s on 4 vCPUs (Intel Xeon).", "Together these used 5.1 vCPU-minutes."]}}